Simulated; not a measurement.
{"formula": "Ti3Te4", "space_group": "C2/m", "property": "a calculation that gave no result", "of": {"calculation": "a search for hops corrected by DFT", "settings": {"ion": "Te", "by": "interstitial", "directions": 1}}, "method": {"name": "a search for hops corrected by DFT, for the crystal as relaxed in r²SCAN+rVV10", "program": "UPET 0.3.1, and the DFT code"}, "notes": ["The remaining notes are on the crystal's structure and ground state.", "r²SCAN+rVV10 can give a metal moments that are too large, or that the real one lacks, and can choose the wrong order."], "structure": {"cell": {"a": 14.501, "b": 3.855, "c": 6.981, "beta": 117.95}, "sites": [["Ti", "2a", 0, 0, 0], ["Ti", "4i", 0.2505, 0, 0.298], ["Te", "4i", 0.1091, 0, 0.4516], ["Te", "4i", 0.3635, 0, 0.0312]], "relaxed_in": "r²SCAN+rVV10", "starting_structure": "a calculated one from the Materials Project"}, "ground_state": {"method": "r²SCAN+rVV10", "program": "dft", "energy_above_hull_meV_per_atom": 0, "magnetic_order": "ferrimagnetic"}, "notes_on_the_results": {"notes": ["No barrier is given for interstitial Te, since one candidate hop's saddle wasn't reached or wasn't sought, and the learned potential's rough energy halfway along it, 0.25 eV in this supercell, leaves open that this hop gives a lower path, once 0.19 eV is allowed for that energy's error. The search ran in the learned potential PET-OMat, in a supercell of 56 atoms that repeats every 10.4 Å, with the crystal's lattice held. The interstitial is neutral, since the crystal is a metal. As the potential relaxes it in this supercell, without DFT, the interstitial can rest in several forms. Form A is a pair of Te atoms 2.87 Å apart that share one Te2 site. Form B, which is 0.03 eV higher, is a pair of Te atoms 2.71 Å apart that share one Te1 site. Form C, which is 0.11 eV higher, is at (0.58, 0.00, 0.30), with 5 Ti at 2.66 to 2.89 Å and 4 Te at 2.88 to 3.13 Å. Form D, which is 0.20 eV higher, is at (0.51, 0.00, 0.35), with 3 Ti at 2.80 to 2.91 Å and 4 Te at 2.90 to 3.39 Å. In r²SCAN+rVV10, form B is the lowest, and form C is 0.22 eV higher and form A is 0.25 eV higher. Energies are counted from the interstitial's lowest form, and the potential's values, in the same supercell, are in brackets. Those values, all of the potential's other figures below and the lengths of the hops come from structures that the potential relaxed and DFT didn't. The potential's figures are counted from its own lowest form, which it puts 0.03 eV below the one that is lowest in r²SCAN+rVV10. The interstitial's hops calculated in r²SCAN+rVV10 are one from form B to form C, in which 2 atoms move together, by 1.39 and 0.96 Å, with its saddle at 0.30 eV (0.19); one from form B to form B, in which 3 atoms move together, by 1.40, 1.39 and 1.15 Å, at 0.35 eV (0.18). The potential's own energies, on structures that it relaxed and DFT didn't, give 0.18 eV in this supercell. Taken as they stand, DFT's give a path along b at 0.30 eV. That figure is at best an upper limit, and doesn't count as a value. In the supercell the potential has 0.18 eV for the saddle that limits its own easiest path, and on the same structures, with no atom moved, a second potential, MACE-MPA-0, has 0.02 eV."]}, "run_times": {"this_calculation": ["The learned potential PET-OMat, relaxations and nudged elastic bands for an interstitial's hops, then single points of the smaller cell in MACE-MPA-0 (57 atoms, at least 22 paths, minima and saddles relaxed again with 281 atoms): 71 min on 16 vCPUs (AMD EPYC).", "The learned potential PET-OMat, finite-difference Hessian to precondition DFT's steps, 5 runs (57 atoms): 28 to 38 s each on 4 vCPUs (AMD EPYC), summing to 2.8 min.", "r²SCAN+rVV10 single point, 16 runs (57 atoms, 36 k-points, spin-polarised): 3.6 to 13 min each on 16 vCPUs (AMD EPYC), summing to 96 min.", "Together these used 45 vCPU-hours."]}}